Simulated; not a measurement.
{"formula": "C24H16FeN10Se2", "space_group": "P-1", "property": "spin–orbit splittings at the band edges", "method": {"name": "r²SCAN with spin–orbit coupling", "program": "dft", "known_error": "In our tests on 11 semiconductors with no atom heavier than tellurium, r²SCAN's split-off energies were typically 5% under the measured ones (in Carrier and Wei, arXiv:cond-mat/0403409), while its gaps are usually too narrow, and its spin splittings have had only one test against measurement (Sakano et al., arXiv:1205.3005)."}, "notes": ["The bands, and so the gap, were made self-consistent with spin–orbit coupling, with no atom moved.", "The crystal has an inversion, which with time reversal keeps every level twofold, so no band's spins are split.", "Coordinates of k are in the reciprocal axes of the conventional cell."], "caution": "The crystal's structure or ground state is in some doubt; see the notes after the results.", "structure": {"cell": {"a": 8.001, "b": 8.492, "c": 9.146, "alpha": 81.56, "beta": 71.43, "gamma": 74.87}, "sites": [["Fe", "1a", 0, 0, 0], ["C", "2i", 0.0075, 0.8003, 0.7435], ["C", "2i", 0.2309, 0.1687, 0.7273], ["C", "2i", 0.2913, 0.4814, 0.8731], ["C", "2i", 0.3449, 0.3538, 0.9713], ["C", "2i", 0.3557, 0.8337, 0.9854], ["C", "2i", 0.3811, 0.9549, 0.8588], ["C", "2i", 0.3934, 0.1907, 0.6225], ["C", "2i", 0.3987, 0.5126, 0.2674], ["C", "2i", 0.4204, 0.5487, 0.7535], ["C", "2i", 0.4446, 0.9097, 0.363], ["C", "2i", 0.4516, 0.0302, 0.2428], ["C", "2i", 0.4691, 0.71, 0.0512], ["N", "2i", 0.0034, 0.1343, 0.1484], ["N", "2i", 0.1745, 0.7137, 0.178], ["N", "2i", 0.1827, 0.8297, 0.0661], ["N", "2i", 0.2222, 0.0541, 0.845], ["N", "2i", 0.348, 0.6408, 0.1703], ["H", "2i", 0.1033, 0.2456, 0.7179], ["H", "2i", 0.1488, 0.5319, 0.8862], ["H", "2i", 0.2469, 0.3018, 0.0632], ["H", "2i", 0.289, 0.468, 0.3522], ["H", "2i", 0.3149, 0.8956, 0.4427], ["H", "2i", 0.3286, 0.1127, 0.2288], ["H", "2i", 0.3754, 0.6498, 0.6776], ["H", "2i", 0.3892, 0.2873, 0.5316], ["Se", "2i", 0.02, 0.6969, 0.5834]], "relaxed_in": "r²SCAN+rVV10", "starting_structure": "a measured one from the Crystallography Open Database"}, "values": {"r²SCAN_gap_without_the_coupling_eV": 1.4, "r²SCAN_gap_with_the_coupling_eV": 1.39, "valence_top_at": "zone-boundary point k = (0.5, 0, 0.5)", "conduction_bottom_at": "zone-boundary point k = (0.5, 0, 0.5)", "valence_spin_splitting_meV": 0, "valence_spin_splitting_coefficient_α_eV_Å": 0, "conduction_spin_splitting_meV": 0, "conduction_spin_splitting_coefficient_α_eV_Å": 0}, "ground_state": {"method": "r²SCAN+rVV10", "program": "dft", "energy_above_hull_meV_per_atom": 263, "magnetic_order": "none"}, "notes_on_the_results": {"notes": ["Without the coupling, neither edge is a threefold level that lies clear of the other bands, so no split-off energy is given.", "The remaining notes are on the crystal's structure and ground state.", "In our tests on crystals of molecules, so narrow a gap in r²SCAN+rVV10 was typically 40 to 50% narrower than HSE06's."]}, "run_times": {"this_property": ["r²SCAN single point, 2 runs (53 atoms): 7 s (3×3×3 k-mesh) and 23 s (80 k-points) on 16 vCPUs (AMD EPYC).", "r²SCAN single point with band energies, 2 runs (53 atoms, 3×3×3 k-mesh): 27 s (bands at 78 k-points) and 29 s (bands at 31 k-points) on 16 vCPUs (Intel Xeon).", "r²SCAN+SOC single point with band energies (53 atoms, 3×3×3 k-mesh, with a search for the band edges over many further k-points): 27 s on 16 vCPUs (AMD EPYC).", "Together these used 30 vCPU-minutes."]}}